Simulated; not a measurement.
{"material": "amorphous Be₀.₆P₀.₄O₁.₆ on SiGe₃", "family": "amorphous insulators on silicon, germanium and other cubic channels", "design": {"channel": "SiGe3", "host": "Be", "guest": "P", "share": 0.4, "nitrogen": 0}, "what": "one periodic stack of amorphous Be₀.₆P₀.₄O₁.₆ and SiGe₃(001), with two interfaces", "formula": "Be33Ge64O104P22Si24", "method": "A stack is periodic, with two abrupt interfaces on SiGe₃(001), and has no native oxide, interlayer, hydrogen or fixed charge. The insulator has just enough extra anions to take the electrons of the faces' cut bonds. The channel is an unstrained, ordered cell of eight atoms, and not a random alloy. The insulator was melted and quenched between the faces by the learned potential PET-MAD, with every mass set to 25 u, under restraints that keep the channel whole, its back bonds free of anions, the anions apart and the film unpolarised. Then r²SCAN relaxed it for up to about eight steps at one k-point, with the channel's inner planes held, and lined up the two sides by the potentials at their atoms. The insulator's edges are medians over 6 cells of the glass alone, which PET-MAD quenched and r²SCAN relaxed. They are from PBE0 with 1/ε∞ of exact exchange, in one snapshot of PET-MAD's zero-point and 300 K vibrations. The channel's edges are HSE06's at r²SCAN's lattice, with the valence edge raised as spin–orbit coupling raises r²SCAN's. The code is our DFT code, but for the channel's lattice and spin–orbit shift and the glass's ε∞, which are VASP's.", "check_against_measurements": {"summary": "This method failed its check, against internal photoemission from one group on 12 channels and photoemission from seven groups on silicon. Between channels, a change in the insulator's conduction edge over the channel's valence edge was 0.68 eV off (root mean square), where 0.5 was allowed and predicting no change gives 0.70. A change of insulator was 0.69 eV off for electrons, against 0.64, and 0.87 for holes, against 0.92. Without silica, both were about twice as far off as predicting no change. Against internal photoemission, the conduction edges of insulators other than silica lay 0.5 eV too low on silicon, on average, and 0.5 eV too high on germanium. Barriers for holes were 0.7 eV too high on average, and Al₂O₃'s and HfO₂'s on silicon 0.9 to 2.3 eV too high. Nine of the alloy channels weren't compared, SiGe among them. The channel's gap, which the barrier for electrons subtracts, is unchecked, as are the density, the permittivity and the bonds.", "properties": {}}, "caveats": ["The potential feels no long-range field, and it sets where the ions near the interface end up, and so the interface's dipole. Melting eight pairs again in r²SCAN moved their mean barriers by up to 0.7 eV, and the standard errors leave that out.", "A stack has a gap if r²SCAN gives it over 0.3 eV at its one k-point. The others are averaged in, and the mean is unsound if they are the majority.", "By our own rule, a cell is partly crystallised if its cations' strongest Bragg peak is over half a perfect crystal's. Glassy ones have 0.15 to 0.4 of it, and some lie between.", "The hybrid's gaps of these glasses can miss those of real films by about 2 eV either way. Silica's is 9.9 eV against a measured 8.9 (Afanas'ev and Stesmans, 2000)."], "this_stack": {"electron_barrier_ev": 2.951, "hole_barrier_ev": 5.72, "r2scan_gap_at_one_k_point_ev": 1.177}, "mean_of_all_stacks": {"electron_barrier_ev": 4.428, "hole_barrier_ev": 4.246, "percent_with_a_gap": 80.0}, "partly_crystallised": false, "strongest_bragg_peak_of_the_cations": 0.201, "mean_atom_of_the_channel_faces": {"bonds_to_insulator_anions": 2.062, "bonds_to_insulator_cations": 0.062, "bonds_along_the_face": 0.0, "share_with_under_four_bonds": 0.0}, "largest_force_left_ev_angstrom": 0.065, "quench_ps": 15.0, "structure_from_learned_potential": {"lattice_angstrom": [[11.229, 0.0, 0.0], [0.0, 11.229, 0.0], [0.0, 0.0, 31.629]], "sites_fractional": [["Ge", 0.0204, 0.0229, 0.4446], ["Ge", 0.2342, 0.237, 0.4358], ["Ge", 0.9749, 0.4855, 0.4495], ["Ge", 0.2859, 0.7828, 0.44], ["Ge", 0.4747, 0.0151, 0.4404], ["Ge", 0.7723, 0.2638, 0.4417], ["Ge", 0.533, 0.5066, 0.4429], ["Ge", 0.7188, 0.7367, 0.442], ["Ge", 0.3679, 0.1306, 0.3901], ["Ge", 0.3828, 0.6213, 0.4009], ["Ge", 0.8795, 0.1257, 0.3975], ["Ge", 0.8704, 0.6247, 0.4013], ["Si", 0.1169, 0.3856, 0.4006], ["Si", 0.1277, 0.878, 0.4001], ["Si", 0.6388, 0.3775, 0.3962], ["Si", 0.6202, 0.8905, 0.401], ["Si", 0.244, 0.9963, 0.3533], ["Si", 0.2498, 0.501, 0.3576], ["Si", 0.7511, 0.9995, 0.3564], ["Si", 0.7545, 0.5028, 0.3541], ["Ge", 0.0045, 0.2553, 0.3548], ["Ge", 0.0012, 0.7509, 0.3577], ["Ge", 0.5068, 0.2567, 0.3541], ["Ge", 0.5037, 0.7549, 0.3563], ["Ge", 0.1264, 0.1236, 0.3106], ["Ge", 0.3736, 0.3764, 0.3106], ["Ge", 0.1264, 0.6236, 0.3106], ["Ge", 0.3736, 0.8764, 0.3106], ["Ge", 0.6264, 0.1236, 0.3106], ["Ge", 0.8736, 0.3764, 0.3106], ["Ge", 0.6264, 0.6236, 0.3106], ["Ge", 0.8736, 0.8764, 0.3106], ["Ge", 0.0014, 0.9986, 0.2653], ["Ge", 0.2486, 0.2514, 0.2653], ["Ge", 0.0014, 0.4986, 0.2653], ["Ge", 0.2486, 0.7514, 0.2653], ["Ge", 0.5014, 0.9986, 0.2653], ["Ge", 0.7486, 0.2514, 0.2653], ["Ge", 0.5014, 0.4986, 0.2653], ["Ge", 0.7486, 0.7514, 0.2653], ["Ge", 0.3736, 0.1236, 0.2209], ["Ge", 0.3736, 0.6236, 0.2209], ["Ge", 0.8736, 0.1236, 0.2209], ["Ge", 0.8736, 0.6236, 0.2209], ["Si", 0.1264, 0.3764, 0.2209], ["Si", 0.1264, 0.8764, 0.2209], ["Si", 0.6264, 0.3764, 0.2209], ["Si", 0.6264, 0.8764, 0.2209], ["Si", 0.2486, 0.9986, 0.1775], ["Si", 0.2486, 0.4986, 0.1775], ["Si", 0.7486, 0.9986, 0.1775], ["Si", 0.7486, 0.4986, 0.1775], ["Ge", 0.0014, 0.2514, 0.1775], ["Ge", 0.0014, 0.7514, 0.1775], ["Ge", 0.5014, 0.2514, 0.1775], ["Ge", 0.5014, 0.7514, 0.1775], ["Ge", 0.1264, 0.1236, 0.1331], ["Ge", 0.3736, 0.3764, 0.1331], ["Ge", 0.1264, 0.6236, 0.1331], ["Ge", 0.3736, 0.8764, 0.1331], ["Ge", 0.6264, 0.1236, 0.1331], ["Ge", 0.8736, 0.3764, 0.1331], ["Ge", 0.6264, 0.6236, 0.1331], ["Ge", 0.8736, 0.8764, 0.1331], ["Ge", 0.9935, 0.0043, 0.0886], ["Ge", 0.2548, 0.2478, 0.0867], ["Ge", 0.9952, 0.5019, 0.0882], ["Ge", 0.2528, 0.7511, 0.0887], ["Ge", 0.4991, 0.002, 0.0847], ["Ge", 0.7524, 0.2505, 0.0885], ["Ge", 0.4989, 0.4983, 0.0893], ["Ge", 0.7476, 0.7586, 0.0853], ["Ge", 0.3721, 0.1239, 0.0351], ["Ge", 0.3717, 0.6178, 0.0451], ["Ge", 0.8536, 0.1112, 0.0417], ["Ge", 0.8679, 0.622, 0.0406], ["Si", 0.1273, 0.3794, 0.0489], ["Si", 0.1308, 0.8858, 0.0489], ["Si", 0.6317, 0.3825, 0.0475], ["Si", 0.6357, 0.8956, 0.0397], ["Si", 0.2055, 0.023, 0.9975], ["Si", 0.2239, 0.5142, 0.0038], ["Si", 0.7141, 0.0324, 0.9781], ["Si", 0.7148, 0.5228, 0.9993], ["Ge", 0.0115, 0.2362, 0.0107], ["Ge", 0.0332, 0.7336, 0.0087], ["Ge", 0.5262, 0.2544, 0.9995], ["Ge", 0.5124, 0.7422, 0.0075], ["O", 0.0106, 0.0189, 0.4999], ["O", 0.8531, 0.8603, 0.8246], ["O", 0.427, 0.0047, 0.6655], ["O", 0.3254, 0.2324, 0.9221], ["P", 0.5415, 0.6846, 0.6981], ["Be", 0.1558, 0.0396, 0.509], ["O", 0.6353, 0.649, 0.7289], ["O", 0.9614, 0.6974, 0.8725], ["O", 0.0408, 0.3038, 0.5985], ["O", 0.7485, 0.455, 0.7589], ["O", 0.4986, 0.1282, 0.4798], ["O", 0.4169, 0.2879, 0.5452], ["P", 0.0932, 0.6799, 0.8749], ["P", 0.3353, 0.9987, 0.8298], ["O", 0.4914, 0.3584, 0.9568], ["O", 0.0257, 0.5451, 0.4949], ["Be", 0.4429, 0.2873, 0.4935], ["O", 0.6271, 0.6347, 0.9917], ["O", 0.2975, 0.742, 0.5607], ["O", 0.791, 0.2377, 0.7567], ["O", 0.8744, 0.3676, 0.4635], ["O", 0.7934, 0.6932, 0.6249], ["P", 0.217, 0.5487, 0.6617], ["O", 0.112, 0.1288, 0.9858], ["Be", 0.5432, 0.5108, 0.5838], ["O", 0.8363, 0.0506, 0.9529], ["O", 0.8006, 0.8302, 0.9061], ["O", 0.7221, 0.4588, 0.9529], ["O", 0.5095, 0.4037, 0.4825], ["P", 0.6739, 0.8776, 0.904], ["O", 0.3324, 0.4494, 0.8916], ["O", 0.0219, 0.9735, 0.9045], ["O", 0.6926, 0.785, 0.5591], ["O", 0.7891, 0.8078, 0.4874], ["O", 0.5636, 0.8019, 0.6755], ["Be", 0.7565, 0.2002, 0.5352], ["Be", 0.5373, 0.2428, 0.7104], ["O", 0.322, 0.206, 0.6673], ["O", 0.6256, 0.3141, 0.8034], ["O", 0.3727, 0.6608, 0.8699], ["O", 0.1515, 0.7981, 0.8935], ["O", 0.8777, 0.179, 0.5515], ["Be", 0.511, 0.2099, 0.5703], ["Be", 0.7236, 0.5879, 0.7601], ["Be", 0.3596, 0.3631, 0.9379], ["O", 0.4408, 0.7605, 0.9595], ["O", 0.0334, 0.6266, 0.7592], ["Be", 0.5867, 0.4348, 0.9291], ["Be", 0.5062, 0.703, 0.9236], ["O", 0.5559, 0.409, 0.6185], ["O", 0.0779, 0.735, 0.5425], ["O", 0.4557, 0.2678, 0.8562], ["O", 0.5877, 0.7771, 0.8943], ["P", 0.1996, 0.7789, 0.5296], ["O", 0.3827, 0.758, 0.793], ["O", 0.628, 0.1785, 0.5505], ["O", 0.4156, 0.6962, 0.7198], ["O", 0.6404, 0.9602, 0.5119], ["O", 0.8857, 0.6509, 0.6909], ["Be", 0.9792, 0.1905, 0.582], ["P", 0.3668, 0.0975, 0.6374], ["O", 0.2281, 0.0814, 0.722], ["O", 0.0326, 0.0643, 0.5837], ["Be", 0.5631, 0.3596, 0.8475], ["O", 0.6525, 0.1675, 0.6999], ["P", 0.9136, 0.9358, 0.7212], ["O", 0.4804, 0.0838, 0.8988], ["O", 0.9584, 0.192, 0.8999], ["O", 0.4735, 0.0156, 0.8175], ["P", 0.118, 0.4101, 0.5907], ["Be", 0.9265, 0.4226, 0.8446], ["O", 0.9095, 0.8852, 0.6766], ["Be", 0.1867, 0.9689, 0.7474], ["O", 0.2032, 0.9397, 0.9518], ["O", 0.4137, 0.5296, 0.5706], ["O", 0.864, 0.6366, 0.5516], ["O", 0.648, 0.3787, 0.8878], ["O", 0.6242, 0.6256, 0.4641], ["O", 0.7316, 0.1774, 0.4853], ["O", 0.4606, 0.1521, 0.61], ["O", 0.3901, 0.8906, 0.4586], ["O", 0.6426, 0.8432, 0.7927], ["O", 0.2879, 0.5015, 0.6989], ["O", 0.5446, 0.3752, 0.6972], ["P", 0.7574, 0.6691, 0.5762], ["O", 0.3019, 0.2862, 0.4825], ["P", 0.3947, 0.1824, 0.8854], ["Be", 0.9388, 0.0438, 0.5449], ["Be", 0.2731, 0.2486, 0.5311], ["O", 0.2501, 0.9885, 0.794], ["O", 0.0585, 0.5228, 0.5778], ["Be", 0.3331, 0.6356, 0.5864], ["O", 0.1128, 0.3521, 0.9023], ["O", 0.4681, 0.9046, 0.7408], ["O", 0.1444, 0.6732, 0.8276], ["O", 0.2118, 0.505, 0.7795], ["O", 0.6418, 0.933, 0.9477], ["Be", 0.2515, 0.4346, 0.7391], ["P", 0.7465, 0.3453, 0.7869], ["O", 0.2516, 0.8411, 0.7327], ["O", 0.2984, 0.1123, 0.8557], ["O", 0.2882, 0.6289, 0.6332], ["O", 0.725, 0.4779, 0.6652], ["Be", 0.493, 0.9164, 0.6902], ["O", 0.5264, 0.5817, 0.6652], ["P", 0.9913, 0.3137, 0.9163], ["O", 0.9658, 0.3262, 0.964], ["O", 0.2413, 0.2996, 0.7354], ["Be", 0.0092, 0.6255, 0.7108], ["O", 0.8421, 0.9408, 0.5491], ["O", 0.2326, 0.7129, 0.4864], ["P", 0.1014, 0.5681, 0.7949], ["O", 0.4321, 0.1844, 0.7336], ["O", 0.5136, 0.5586, 0.9143], ["P", 0.4281, 0.5375, 0.8754], ["O", 0.1603, 0.1045, 0.4548], ["O", 0.1822, 0.432, 0.6355], ["P", 0.7304, 0.1266, 0.7361], ["Be", 0.5484, 0.0319, 0.8617], ["Be", 0.7631, 0.4083, 0.909], ["O", 0.2584, 0.0469, 0.6167], ["O", 0.8248, 0.8551, 0.7468], ["Be", 0.3659, 0.7675, 0.841], ["Be", 0.0087, 0.6099, 0.5387], ["Be", 0.8029, 0.5864, 0.6607], ["O", 0.1329, 0.5792, 0.9012], ["O", 0.2095, 0.1339, 0.5397], ["Be", 0.615, 0.1054, 0.507], ["O", 0.0167, 0.8087, 0.9569], ["O", 0.0244, 0.4909, 0.8228], ["O", 0.9001, 0.4064, 0.8946], ["O", 0.6591, 0.5782, 0.5778], ["O", 0.3375, 0.8911, 0.8588], ["P", 0.3711, 0.8048, 0.7491], ["O", 0.7846, 0.6732, 0.7905], ["O", 0.2567, 0.4407, 0.9611], ["Be", 0.5654, 0.956, 0.7804], ["O", 0.8421, 0.3469, 0.8201], ["O", 0.6331, 0.1521, 0.9784], ["O", 0.6658, 0.9732, 0.8695], ["Be", 0.8759, 0.8038, 0.8681], ["O", 0.1027, 0.6072, 0.6766], ["Be", 0.3611, 0.4094, 0.5598], ["Be", 0.8741, 0.7611, 0.6614], ["Be", 0.1667, 0.0758, 0.5815], ["P", 0.7722, 0.8082, 0.7914], ["P", 0.5925, 0.4508, 0.6618], ["P", 0.743, 0.8828, 0.5258], ["P", 0.3031, 0.1909, 0.7175], ["Be", 0.1988, 0.4607, 0.913], ["O", 0.495, 0.4896, 0.8381], ["O", 0.033, 0.9511, 0.7406], ["O", 0.2062, 0.9117, 0.5211], ["O", 0.8442, 0.0606, 0.7179], ["O", 0.2241, 0.3756, 0.5607], ["O", 0.134, 0.6219, 0.9908], ["Be", 0.9302, 0.0709, 0.9205], ["O", 0.6635, 0.0527, 0.7672], ["P", 0.0955, 0.8844, 0.9282]]}, "structure_after_r2scan": {"lattice_angstrom": [[11.229, 0.0, 0.0], [0.0, 11.229, 0.0], [0.0, 0.0, 31.629]], "sites_fractional": [["Ge", 0.0172, 0.0245, 0.4425], ["Ge", 0.231, 0.236, 0.4339], ["Ge", 0.9716, 0.4835, 0.4491], ["Ge", 0.2831, 0.786, 0.4401], ["Ge", 0.4704, 0.0154, 0.44], ["Ge", 0.7691, 0.266, 0.4407], ["Ge", 0.5299, 0.5082, 0.4433], ["Ge", 0.7144, 0.7366, 0.4412], ["Ge", 0.3665, 0.1314, 0.3893], ["Ge", 0.3783, 0.6223, 0.4021], ["Ge", 0.8753, 0.1273, 0.3971], ["Ge", 0.8674, 0.6248, 0.4018], ["Si", 0.1137, 0.3853, 0.4007], ["Si", 0.1248, 0.8783, 0.4001], ["Si", 0.635, 0.3799, 0.3967], ["Si", 0.6175, 0.8914, 0.4012], ["Si", 0.2426, 0.9958, 0.3527], ["Si", 0.2484, 0.5005, 0.3572], ["Si", 0.7496, 0.9983, 0.3557], ["Si", 0.7531, 0.5018, 0.3539], ["Ge", 0.0034, 0.2546, 0.3543], ["Ge", 0.0, 0.7496, 0.3571], ["Ge", 0.5073, 0.2573, 0.3534], ["Ge", 0.5018, 0.7534, 0.3565], ["Ge", 0.1264, 0.1236, 0.3106], ["Ge", 0.3736, 0.3764, 0.3106], ["Ge", 0.1264, 0.6236, 0.3106], ["Ge", 0.3736, 0.8764, 0.3106], ["Ge", 0.6264, 0.1236, 0.3106], ["Ge", 0.8736, 0.3764, 0.3106], ["Ge", 0.6264, 0.6236, 0.3106], ["Ge", 0.8736, 0.8764, 0.3106], ["Ge", 0.0014, 0.9986, 0.2653], ["Ge", 0.2486, 0.2514, 0.2653], ["Ge", 0.0014, 0.4986, 0.2653], ["Ge", 0.2486, 0.7514, 0.2653], ["Ge", 0.5014, 0.9986, 0.2653], ["Ge", 0.7486, 0.2514, 0.2653], ["Ge", 0.5014, 0.4986, 0.2653], ["Ge", 0.7486, 0.7514, 0.2653], ["Ge", 0.3736, 0.1236, 0.2209], ["Ge", 0.3736, 0.6236, 0.2209], ["Ge", 0.8736, 0.1236, 0.2209], ["Ge", 0.8736, 0.6236, 0.2209], ["Si", 0.1264, 0.3764, 0.2209], ["Si", 0.1264, 0.8764, 0.2209], ["Si", 0.6264, 0.3764, 0.2209], ["Si", 0.6264, 0.8764, 0.2209], ["Si", 0.2486, 0.9986, 0.1775], ["Si", 0.2486, 0.4986, 0.1775], ["Si", 0.7486, 0.9986, 0.1775], ["Si", 0.7486, 0.4986, 0.1775], ["Ge", 0.0014, 0.2514, 0.1775], ["Ge", 0.0014, 0.7514, 0.1775], ["Ge", 0.5014, 0.2514, 0.1775], ["Ge", 0.5014, 0.7514, 0.1775], ["Ge", 0.1264, 0.1236, 0.1331], ["Ge", 0.3736, 0.3764, 0.1331], ["Ge", 0.1264, 0.6236, 0.1331], ["Ge", 0.3736, 0.8764, 0.1331], ["Ge", 0.6264, 0.1236, 0.1331], ["Ge", 0.8736, 0.3764, 0.1331], ["Ge", 0.6264, 0.6236, 0.1331], ["Ge", 0.8736, 0.8764, 0.1331], ["Ge", 0.9956, 0.0018, 0.0884], ["Ge", 0.2562, 0.2438, 0.0872], ["Ge", 0.9973, 0.4984, 0.0884], ["Ge", 0.2552, 0.7464, 0.089], ["Ge", 0.5003, 0.9991, 0.0843], ["Ge", 0.7557, 0.2471, 0.0888], ["Ge", 0.5016, 0.4941, 0.0894], ["Ge", 0.7495, 0.7543, 0.0848], ["Ge", 0.3688, 0.117, 0.0342], ["Ge", 0.37, 0.6085, 0.0448], ["Ge", 0.8515, 0.1038, 0.0412], ["Ge", 0.8673, 0.6133, 0.0395], ["Si", 0.1262, 0.3711, 0.049], ["Si", 0.1288, 0.8764, 0.0486], ["Si", 0.6313, 0.3736, 0.0471], ["Si", 0.6317, 0.8858, 0.0385], ["Si", 0.1997, 0.0122, 0.9971], ["Si", 0.223, 0.5023, 0.0038], ["Si", 0.7085, 0.0131, 0.9795], ["Si", 0.7118, 0.514, 0.9988], ["Ge", 0.0089, 0.2275, 0.0119], ["Ge", 0.0337, 0.7222, 0.0089], ["Ge", 0.5275, 0.2414, 0.9998], ["Ge", 0.508, 0.7318, 0.0066], ["O", 0.0046, 0.0257, 0.4981], ["O", 0.8474, 0.8277, 0.824], ["O", 0.422, 0.9947, 0.6619], ["O", 0.3268, 0.2146, 0.9216], ["P", 0.5365, 0.6697, 0.6915], ["Be", 0.1505, 0.0449, 0.5058], ["O", 0.6395, 0.64, 0.7195], ["O", 0.9589, 0.6729, 0.8726], ["O", 0.0281, 0.3135, 0.594], ["O", 0.7264, 0.4345, 0.7515], ["O", 0.493, 0.1305, 0.4796], ["O", 0.4085, 0.289, 0.5445], ["P", 0.092, 0.6634, 0.8743], ["P", 0.3346, 0.9807, 0.8285], ["O", 0.4914, 0.3443, 0.9562], ["O", 0.0248, 0.5381, 0.4955], ["Be", 0.4403, 0.2853, 0.4918], ["O", 0.6246, 0.6253, 0.9903], ["O", 0.2776, 0.7442, 0.5632], ["O", 0.7923, 0.2206, 0.7594], ["O", 0.8707, 0.3672, 0.464], ["O", 0.7891, 0.6865, 0.6231], ["P", 0.2182, 0.5354, 0.6607], ["O", 0.1055, 0.1173, 0.9856], ["Be", 0.5354, 0.5104, 0.577], ["O", 0.8322, 0.0269, 0.9541], ["O", 0.7929, 0.8052, 0.9054], ["O", 0.7205, 0.4489, 0.9522], ["O", 0.5056, 0.4063, 0.4838], ["P", 0.669, 0.8602, 0.903], ["O", 0.3306, 0.4312, 0.8909], ["O", 0.0157, 0.9588, 0.9042], ["O", 0.6917, 0.7883, 0.5587], ["O", 0.7867, 0.8091, 0.4868], ["O", 0.5476, 0.787, 0.6683], ["Be", 0.7503, 0.2026, 0.5335], ["Be", 0.5404, 0.2271, 0.704], ["O", 0.3109, 0.1921, 0.665], ["O", 0.624, 0.2976, 0.8035], ["O", 0.3677, 0.6415, 0.8667], ["O", 0.1452, 0.7851, 0.8916], ["O", 0.8702, 0.1802, 0.5507], ["Be", 0.505, 0.2142, 0.5695], ["Be", 0.7158, 0.5699, 0.7522], ["Be", 0.3595, 0.3464, 0.938], ["O", 0.4359, 0.7456, 0.9581], ["O", 0.0228, 0.6027, 0.7596], ["Be", 0.5852, 0.4217, 0.9288], ["Be", 0.502, 0.6887, 0.9227], ["O", 0.5535, 0.4015, 0.6093], ["O", 0.0635, 0.7406, 0.539], ["O", 0.456, 0.2497, 0.8559], ["O", 0.5788, 0.7636, 0.8921], ["P", 0.1881, 0.7834, 0.5292], ["O", 0.3863, 0.7431, 0.7906], ["O", 0.622, 0.1823, 0.5496], ["O", 0.4173, 0.6772, 0.7177], ["O", 0.638, 0.9627, 0.5115], ["O", 0.8863, 0.6329, 0.6874], ["Be", 0.9745, 0.1938, 0.5794], ["P", 0.3618, 0.0881, 0.6341], ["O", 0.2321, 0.0659, 0.7218], ["O", 0.0281, 0.0682, 0.5822], ["Be", 0.5623, 0.3431, 0.8474], ["O", 0.6612, 0.1583, 0.6992], ["P", 0.915, 0.9199, 0.7209], ["O", 0.4803, 0.0643, 0.8973], ["O", 0.9519, 0.1774, 0.9023], ["O", 0.4728, 0.9968, 0.8157], ["P", 0.1121, 0.415, 0.5874], ["Be", 0.9284, 0.4115, 0.8437], ["O", 0.9088, 0.8703, 0.6763], ["Be", 0.1892, 0.9525, 0.7462], ["O", 0.1978, 0.9281, 0.9509], ["O", 0.404, 0.5331, 0.5675], ["O", 0.8569, 0.6319, 0.5495], ["O", 0.647, 0.365, 0.8875], ["O", 0.6194, 0.6283, 0.4649], ["O", 0.7261, 0.1783, 0.4843], ["O", 0.4566, 0.1499, 0.6091], ["O", 0.3859, 0.8932, 0.46], ["O", 0.64, 0.8252, 0.7899], ["O", 0.2931, 0.4803, 0.6955], ["O", 0.5415, 0.3547, 0.6867], ["P", 0.7514, 0.6688, 0.5739], ["O", 0.2995, 0.2867, 0.4806], ["P", 0.3952, 0.164, 0.8848], ["Be", 0.9334, 0.0473, 0.5431], ["Be", 0.2683, 0.2495, 0.5282], ["O", 0.2484, 0.9712, 0.7931], ["O", 0.059, 0.534, 0.5784], ["Be", 0.3226, 0.6355, 0.5856], ["O", 0.1103, 0.3362, 0.9029], ["O", 0.4688, 0.8881, 0.737], ["O", 0.14, 0.6574, 0.8263], ["O", 0.214, 0.4968, 0.7756], ["O", 0.6371, 0.916, 0.9461], ["Be", 0.2549, 0.42, 0.7367], ["P", 0.739, 0.3358, 0.7842], ["O", 0.2531, 0.8243, 0.7309], ["O", 0.2989, 0.0941, 0.8548], ["O", 0.2858, 0.6215, 0.6334], ["O", 0.7209, 0.4658, 0.6581], ["Be", 0.4848, 0.9021, 0.6855], ["O", 0.5199, 0.565, 0.6597], ["P", 0.9881, 0.2998, 0.9169], ["O", 0.9629, 0.3181, 0.9642], ["O", 0.2448, 0.2844, 0.735], ["Be", 0.0055, 0.6068, 0.7104], ["O", 0.84, 0.9425, 0.5482], ["O", 0.2299, 0.7186, 0.4874], ["P", 0.1015, 0.5495, 0.7937], ["O", 0.436, 0.1709, 0.7282], ["O", 0.5095, 0.5445, 0.9131], ["P", 0.4246, 0.5201, 0.8742], ["O", 0.16, 0.1017, 0.4538], ["O", 0.1791, 0.4248, 0.6325], ["P", 0.7324, 0.1127, 0.7361], ["Be", 0.5489, 0.0136, 0.86], ["Be", 0.7618, 0.3956, 0.9088], ["O", 0.2562, 0.0371, 0.612], ["O", 0.8264, 0.8392, 0.7465], ["Be", 0.3653, 0.7495, 0.8386], ["Be", 0.003, 0.6117, 0.5367], ["Be", 0.8005, 0.5742, 0.6561], ["O", 0.1375, 0.5655, 0.9006], ["O", 0.2029, 0.1375, 0.5376], ["Be", 0.6103, 0.1082, 0.5059], ["O", 0.0151, 0.7922, 0.956], ["O", 0.0383, 0.4643, 0.8231], ["O", 0.8979, 0.39, 0.893], ["O", 0.6493, 0.5823, 0.575], ["O", 0.3364, 0.8722, 0.857], ["P", 0.3733, 0.7875, 0.7464], ["O", 0.7748, 0.65, 0.7849], ["O", 0.257, 0.4271, 0.9611], ["Be", 0.5639, 0.9388, 0.7776], ["O", 0.8352, 0.3635, 0.8153], ["O", 0.6298, 0.1359, 0.9776], ["O", 0.6665, 0.9555, 0.868], ["Be", 0.8682, 0.7748, 0.868], ["O", 0.107, 0.5902, 0.6796], ["Be", 0.3519, 0.4129, 0.5554], ["Be", 0.8739, 0.7472, 0.6596], ["Be", 0.1621, 0.0704, 0.5777], ["P", 0.7678, 0.7848, 0.7889], ["P", 0.5894, 0.4367, 0.6534], ["P", 0.7412, 0.8853, 0.5245], ["P", 0.304, 0.1767, 0.7152], ["Be", 0.1979, 0.4443, 0.9129], ["O", 0.4928, 0.471, 0.8374], ["O", 0.0349, 0.9339, 0.7401], ["O", 0.1963, 0.9171, 0.5228], ["O", 0.8474, 0.0459, 0.7192], ["O", 0.2145, 0.3809, 0.5564], ["O", 0.1343, 0.6106, 0.9903], ["Be", 0.925, 0.0544, 0.9221], ["O", 0.6615, 0.0365, 0.7653], ["P", 0.091, 0.8706, 0.9275]]}, "definitions": "The barrier for holes is the channel's valence edge less the insulator's, and that for electrons is the insulator's conduction edge less the channel's. By our own rule, the glass's valence edge passes over one filled level for every 20 anions, which in oxides usually puts it 0.2 to 0.7 eV under the highest, and with nitrogen can put it further. Its conduction edge passes over up to as many empty levels that are spread over fewer than ten atoms.", "run_times": ["r²SCAN and HSE06 on the channel's crystal in our DFT code (8 atoms): 227 s on 16 vCPUs (AMD EPYC).", "melt, quench and vibrations of the glass with PET-MAD, 6 runs (130 atoms): 2,276 to 2,643 s each on 4 vCPUs (Intel Xeon).", "r²SCAN relaxation of the glass in our DFT code, 6 runs (130 atoms): 268 to 477 s each on 16 vCPUs (Intel Xeon).", "levels of the glass in our DFT code, once with HSE06 and twice with dielectric-dependent PBE0, 6 runs (130 atoms): 238 to 381 s each on 16 vCPUs (AMD EPYC, Intel Xeon).", "melt and quench of the insulator on the channel with PET-MAD, 10 runs (247 atoms): 961 to 1,421 s each on 16 vCPUs (AMD EPYC, Intel Xeon).", "r²SCAN relaxation of the stack in our DFT code, 10 runs (247 atoms): 267 to 644 s each on 16 vCPUs (Intel Xeon)."]}